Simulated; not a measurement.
{"formula": "RbAmSe2", "space_group": "R-3m", "property": "band gap", "method": {"name": "HSE06, without phonons or spin–orbit coupling", "program": "our DFT code", "known_error": "We have no test on such magnets, and in our tests on four magnetic dioxides of actinides HSE06 missed the measured gap by 0.3 eV on average."}, "notes": ["The least direct gap is taken within one spin.", "With americium this gap may depend on the code: in our one test, of its diiodide, VASP's was 0.4 eV narrower than our DFT code's.", "HSE06's band edges were sought on its k-mesh, at points where the ground state's bands lie at or near their edges, and where its own levels pointed to a narrower gap. So a place that symmetry doesn't fix is usually taken from those bands, and is only rough.", "HSE06 with spin–orbit coupling isn't set up here for magnets.", "Spin–orbit coupling, which is left out, splits a partly filled f shell, and may change this gap markedly.", "Coordinates of k are in the reciprocal axes of the conventional cell.", "The remaining notes are on the crystal's structure and ground state.", "Nearly all the compounds of Am from which the hull is built are copies of like elements' compounds, so a missing competing phase is likelier than usual.", "A partly filled 5f shell has several states in r²SCAN, and a calculation can end in one that is up to 0.1 eV per atom above the lowest, with another gap and another ranking of the magnetic orders. In our tests against measurement, r²SCAN bound trivalent americium too weakly, by about 0.8 eV for each Am atom, and tetravalent by 0.4. So it can make americium divalent where it really isn't.", "The ground state's moments on americium are the spins alone, without the orbital moments that spin–orbit coupling brings. In trivalent americium, the usual kind, the orbital moment cancels the spin, so americium may really have no moment.", "r²SCAN puts the filled 5f levels of americium too high and the empty ones too low, which can close a gap, and then makes its magnetic order unreliable.", "r²SCAN+rVV10 can give a metal moments that are too large, or that the real one lacks, and can choose the wrong order."], "caution": "The crystal's structure or ground state is in some doubt; see the notes after the results.", "structure": {"cell": {"a": 4.334, "c": 23.358}, "sites": [["Rb", "3a", 0, 0, 0], ["Am", "3b", 0, 0, 0.5], ["Se", "6c", 0, 0, 0.2324]], "relaxed_in": "r²SCAN+rVV10", "starting_structure": "a calculated one, made by putting other elements into a structure from the Materials Project or the Crystallography Open Database, with its cell estimated from like compounds, by learned potentials and a fit to DFT's volumes"}, "values": {"band_gap_eV": 1.03, "gap_type": "indirect", "valence_top_at": "Γ", "conduction_bottom_at": "near k = (0.33, 0.33, 0)", "least_direct_gap_eV": 1.66, "least_direct_gap_at": "zone-boundary point k = (0, 0, 1.5)", "band_gap_with_spin_orbit_eV": null}, "ground_state": {"method": "r²SCAN+rVV10", "program": "our DFT code", "energy_above_hull_meV_per_atom": 0, "band_gap_eV": 0.0, "band_gap_with_spin_orbit_eV": 0.0, "magnetic_order": "ferromagnetic", "kind_of_order_is_decided_in_this_method": false}, "notes_on_the_results": {"notes": ["Both edges belong to the majority spin.", "The structure was relaxed as a metal's, since r²SCAN+rVV10 leaves it no gap.", "The remaining notes are on the crystal's structure and ground state.", "The magnetic order is undecided, since the lowest states are too close to rank with confidence."]}, "run_times": {"this_property": ["Our DFT code, HSE06 single point with band energies, 2 runs (4 atoms, 108 k-points, bands at 3 k-points, spin-polarised): 80 s to 2.1 min each on 16 vCPUs (Intel Xeon).", "Our DFT code, PBEsol+U single point, 2 runs (4 atoms, 25 k-points, spin-polarised): 2 to 24 s each on 4 vCPUs.", "Our DFT code, PBEsol+U search for the lowest filling of the orbitals (4 atoms, 25 k-points, spin-polarised, light settings): 14 s on 4 vCPUs (AMD EPYC).", "Together these used 58 vCPU-minutes."]}}